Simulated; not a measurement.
{"material": "amorphous La₀.₆Al₀.₄O₁.₅ on SiGe", "family": "amorphous insulators on silicon, germanium and other cubic channels", "design": {"channel": "SiGe", "host": "La", "guest": "Al", "share": 0.4, "nitrogen": 0}, "what": "one periodic stack of amorphous La₀.₆Al₀.₄O₁.₅ and SiGe(001), with two interfaces", "formula": "Al19La29Ge44O88Si44", "method": "A stack is periodic, with two abrupt interfaces on SiGe(001), and has no native oxide, interlayer, hydrogen or fixed charge. The insulator has just enough extra anions to take the electrons of the faces' cut bonds. The channel is an unstrained, ordered cell of eight atoms, and not a random alloy. The insulator was melted and quenched between the faces by the learned potential PET-MAD, with every mass set to 25 u, under restraints that keep the channel whole, its back bonds free of anions, the anions apart and the film unpolarised. Then r²SCAN relaxed it for up to about eight steps at one k-point, with the channel's inner planes held, and lined up the two sides by the potentials at their atoms. The insulator's edges are medians over 6 cells of the glass alone, which PET-MAD quenched and r²SCAN relaxed. They are from PBE0 with 1/ε∞ of exact exchange, in one snapshot of PET-MAD's zero-point and 300 K vibrations. The channel's edges are HSE06's at r²SCAN's lattice, with the valence edge raised as spin–orbit coupling raises r²SCAN's. The code is our DFT code, but for the channel's lattice and spin–orbit shift and the glass's ε∞, which are VASP's.", "check_against_measurements": {"summary": "This method failed its check, against internal photoemission from one group on 12 channels and photoemission from seven groups on silicon. Between channels, a change in the insulator's conduction edge over the channel's valence edge was 0.68 eV off (root mean square), where 0.5 was allowed and predicting no change gives 0.70. A change of insulator was 0.69 eV off for electrons, against 0.64, and 0.87 for holes, against 0.92. Without silica, both were about twice as far off as predicting no change. Against internal photoemission, the conduction edges of insulators other than silica lay 0.5 eV too low on silicon, on average, and 0.5 eV too high on germanium. Barriers for holes were 0.7 eV too high on average, and Al₂O₃'s and HfO₂'s on silicon 0.9 to 2.3 eV too high. Nine of the alloy channels weren't compared, SiGe among them. The channel's gap, which the barrier for electrons subtracts, is unchecked, as are the density, the permittivity and the bonds.", "properties": {}}, "caveats": ["The potential feels no long-range field, and it sets where the ions near the interface end up, and so the interface's dipole. Melting eight pairs again in r²SCAN moved their mean barriers by up to 0.7 eV, and the standard errors leave that out.", "A stack has a gap if r²SCAN gives it over 0.3 eV at its one k-point. The others are averaged in, and the mean is unsound if they are the majority.", "By our own rule, a cell is partly crystallised if its cations' strongest Bragg peak is over half a perfect crystal's. Glassy ones have 0.15 to 0.4 of it, and some lie between.", "The hybrid's gaps of these glasses can miss those of real films by about 2 eV either way. Silica's is 9.9 eV against a measured 8.9 (Afanas'ev and Stesmans, 2000)."], "this_stack": {"electron_barrier_ev": 2.214, "hole_barrier_ev": 2.872, "r2scan_gap_at_one_k_point_ev": 0.09}, "mean_of_all_stacks": {"electron_barrier_ev": 2.449, "hole_barrier_ev": 2.639, "percent_with_a_gap": 60.0}, "partly_crystallised": false, "strongest_bragg_peak_of_the_cations": 0.192, "mean_atom_of_the_channel_faces": {"bonds_to_insulator_anions": 2.0, "bonds_to_insulator_cations": 0.0, "bonds_along_the_face": 0.0, "share_with_under_four_bonds": 0.062}, "largest_force_left_ev_angstrom": 0.084, "quench_ps": 13.8, "structure_from_learned_potential": {"lattice_angstrom": [[11.106, 0.0, 0.0], [0.0, 11.106, 0.0], [0.0, 0.0, 32.623]], "sites_fractional": [["Si", 0.9985, 0.964, 0.4237], ["Ge", 0.266, 0.2751, 0.4225], ["Si", 0.9838, 0.4669, 0.4237], ["Ge", 0.2716, 0.7701, 0.4348], ["Si", 0.5011, 0.9741, 0.4324], ["Ge", 0.7591, 0.2669, 0.4188], ["Si", 0.4821, 0.4818, 0.4261], ["Ge", 0.7678, 0.7744, 0.4204], ["Si", 0.1218, 0.3751, 0.3784], ["Ge", 0.3884, 0.1181, 0.388], ["Si", 0.1384, 0.8659, 0.3821], ["Ge", 0.3803, 0.6342, 0.3865], ["Si", 0.617, 0.3819, 0.3798], ["Ge", 0.8863, 0.1162, 0.3839], ["Si", 0.6221, 0.8816, 0.3802], ["Ge", 0.8818, 0.6188, 0.3841], ["Si", 0.0017, 0.2453, 0.3396], ["Ge", 0.2519, 0.0049, 0.3419], ["Si", 0.0066, 0.7464, 0.3413], ["Ge", 0.2512, 0.5088, 0.3413], ["Si", 0.5015, 0.2456, 0.3411], ["Ge", 0.7489, 0.0058, 0.3398], ["Si", 0.5041, 0.7492, 0.3406], ["Ge", 0.7478, 0.5046, 0.34], ["Si", 0.1223, 0.125, 0.2979], ["Ge", 0.3778, 0.375, 0.2979], ["Si", 0.1223, 0.625, 0.2979], ["Ge", 0.3778, 0.875, 0.2979], ["Si", 0.6223, 0.125, 0.2979], ["Ge", 0.8778, 0.375, 0.2979], ["Si", 0.6223, 0.625, 0.2979], ["Ge", 0.8778, 0.875, 0.2979], ["Si", 0.0027, 0.0, 0.2553], ["Ge", 0.2472, 0.25, 0.2553], ["Si", 0.0027, 0.5, 0.2553], ["Ge", 0.2472, 0.75, 0.2553], ["Si", 0.5027, 0.0, 0.2553], ["Ge", 0.7472, 0.25, 0.2553], ["Si", 0.5027, 0.5, 0.2553], ["Ge", 0.7472, 0.75, 0.2553], ["Si", 0.1223, 0.375, 0.2128], ["Ge", 0.3778, 0.125, 0.2128], ["Si", 0.1223, 0.875, 0.2128], ["Ge", 0.3778, 0.625, 0.2128], ["Si", 0.6223, 0.375, 0.2128], ["Ge", 0.8778, 0.125, 0.2128], ["Si", 0.6223, 0.875, 0.2128], ["Ge", 0.8778, 0.625, 0.2128], ["Si", 0.0027, 0.25, 0.1702], ["Ge", 0.2472, 0.0, 0.1702], ["Si", 0.0027, 0.75, 0.1702], ["Ge", 0.2472, 0.5, 0.1702], ["Si", 0.5027, 0.25, 0.1702], ["Ge", 0.7472, 0.0, 0.1702], ["Si", 0.5027, 0.75, 0.1702], ["Ge", 0.7472, 0.5, 0.1702], ["Si", 0.1223, 0.125, 0.1277], ["Ge", 0.3778, 0.375, 0.1277], ["Si", 0.1223, 0.625, 0.1277], ["Ge", 0.3778, 0.875, 0.1277], ["Si", 0.6223, 0.125, 0.1277], ["Ge", 0.8778, 0.375, 0.1277], ["Si", 0.6223, 0.625, 0.1277], ["Ge", 0.8778, 0.875, 0.1277], ["Si", 0.0039, 0.998, 0.0829], ["Ge", 0.2468, 0.2484, 0.0843], ["Si", 0.9968, 0.5041, 0.0855], ["Ge", 0.2478, 0.7473, 0.0842], ["Si", 0.5042, 0.9991, 0.0859], ["Ge", 0.7517, 0.2449, 0.0836], ["Si", 0.5031, 0.4996, 0.083], ["Ge", 0.7508, 0.7429, 0.0836], ["Si", 0.1085, 0.3698, 0.0447], ["Ge", 0.3781, 0.1192, 0.0434], ["Si", 0.1183, 0.8638, 0.0406], ["Ge", 0.3792, 0.6284, 0.0383], ["Si", 0.624, 0.3698, 0.041], ["Ge", 0.8822, 0.1204, 0.0375], ["Si", 0.6224, 0.8726, 0.0433], ["Ge", 0.8967, 0.6391, 0.039], ["Si", 0.9775, 0.2745, 0.9959], ["Ge", 0.2602, 0.9816, 0.0008], ["Si", 0.0612, 0.7376, 0.9829], ["Ge", 0.222, 0.4997, 0.0017], ["Si", 0.5297, 0.2092, 0.0031], ["Ge", 0.7398, 0.9968, 0.9965], ["Si", 0.4804, 0.79, 0.9976], ["Ge", 0.77, 0.4914, 0.0012], ["O", 0.4774, 0.2582, 0.959], ["O", 0.8537, 0.733, 0.5964], ["O", 0.0293, 0.2388, 0.9507], ["O", 0.5408, 0.7389, 0.9549], ["La", 0.2854, 0.9467, 0.5605], ["Al", 0.3707, 0.9945, 0.7702], ["Al", 0.9976, 0.5222, 0.6999], ["La", 0.9079, 0.9199, 0.5441], ["O", 0.1289, 0.823, 0.6951], ["O", 0.658, 0.3773, 0.6012], ["O", 0.6886, 0.2359, 0.4658], ["La", 0.1449, 0.661, 0.8981], ["La", 0.6423, 0.4026, 0.5168], ["O", 0.9612, 0.5228, 0.5595], ["O", 0.0516, 0.8366, 0.8708], ["O", 0.0582, 0.5134, 0.462], ["La", 0.0665, 0.1604, 0.6162], ["Al", 0.6109, 0.997, 0.5872], ["O", 0.8537, 0.0584, 0.4917], ["O", 0.6123, 0.32, 0.7195], ["O", 0.1533, 0.8122, 0.9521], ["O", 0.7431, 0.5368, 0.7957], ["O", 0.7553, 0.0688, 0.6956], ["O", 0.8989, 0.3033, 0.604], ["O", 0.4437, 0.0201, 0.8175], ["La", 0.0722, 0.763, 0.6283], ["O", 0.4268, 0.8634, 0.8785], ["O", 0.8739, 0.3734, 0.9815], ["O", 0.6339, 0.8608, 0.6151], ["O", 0.3975, 0.8413, 0.7574], ["Al", 0.7926, 0.1537, 0.8632], ["O", 0.3777, 0.3845, 0.4385], ["O", 0.462, 0.3266, 0.5487], ["O", 0.923, 0.3896, 0.7138], ["O", 0.9191, 0.5824, 0.8835], ["O", 0.9018, 0.8608, 0.7498], ["O", 0.2544, 0.5409, 0.5402], ["O", 0.0727, 0.022, 0.4607], ["O", 0.8112, 0.3053, 0.8452], ["La", 0.9991, 0.197, 0.491], ["O", 0.4606, 0.0195, 0.5746], ["O", 0.0136, 0.0863, 0.6841], ["Al", 0.1287, 0.4179, 0.8253], ["O", 0.6984, 0.5929, 0.5426], ["O", 0.1514, 0.5233, 0.7157], ["O", 0.1987, 0.2572, 0.4711], ["O", 0.4789, 0.1335, 0.8825], ["La", 0.5583, 0.1307, 0.6759], ["O", 0.7188, 0.1993, 0.9084], ["O", 0.1195, 0.1475, 0.5464], ["O", 0.1901, 0.9791, 0.6219], ["O", 0.7029, 0.6818, 0.6747], ["O", 0.6872, 0.0905, 0.8272], ["La", 0.5879, 0.7675, 0.5218], ["O", 0.1083, 0.3529, 0.8745], ["O", 0.7135, 0.5316, 0.9513], ["O", 0.5236, 0.2849, 0.8077], ["Al", 0.879, 0.0151, 0.6659], ["O", 0.7359, 0.2178, 0.5398], ["O", 0.2308, 0.0593, 0.8695], ["O", 0.6698, 0.1249, 0.614], ["O", 0.103, 0.7594, 0.7812], ["O", 0.2167, 0.0327, 0.7671], ["La", 0.4829, 0.4952, 0.9504], ["O", 0.2411, 0.2506, 0.6971], ["La", 0.9035, 0.3819, 0.9028], ["O", 0.6802, 0.7539, 0.4634], ["La", 0.5738, 0.7856, 0.814], ["Al", 0.7013, 0.0967, 0.5014], ["Al", 0.754, 0.7802, 0.6342], ["O", 0.1435, 0.3657, 0.6009], ["Al", 0.9957, 0.4351, 0.603], ["O", 0.2462, 0.6556, 0.6201], ["O", 0.9419, 0.751, 0.9542], ["O", 0.4381, 0.5197, 0.6018], ["Al", 0.3399, 0.624, 0.5773], ["La", 0.007, 0.9644, 0.9278], ["O", 0.9929, 0.4297, 0.7969], ["La", 0.4036, 0.3075, 0.7485], ["La", 0.9194, 0.6506, 0.816], ["O", 0.8531, 0.8537, 0.6701], ["O", 0.3827, 0.8877, 0.9815], ["O", 0.9391, 0.137, 0.7778], ["La", 0.7686, 0.7258, 0.9144], ["O", 0.1028, 0.8214, 0.5583], ["O", 0.8962, 0.8653, 0.4353], ["O", 0.7884, 0.9391, 0.949], ["La", 0.617, 0.4693, 0.6751], ["Al", 0.8466, 0.6318, 0.5542], ["O", 0.2012, 0.0599, 0.9582], ["O", 0.5494, 0.5221, 0.467], ["La", 0.7801, 0.019, 0.7636], ["Al", 0.3784, 0.0086, 0.8689], ["La", 0.2675, 0.6283, 0.7721], ["O", 0.9305, 0.6589, 0.7195], ["O", 0.6873, 0.9674, 0.5401], ["Al", 0.4988, 0.373, 0.5985], ["O", 0.4627, 0.6115, 0.7992], ["Al", 0.8002, 0.7647, 0.7148], ["Al", 0.5397, 0.1451, 0.8303], ["O", 0.7678, 0.7812, 0.8406], ["O", 0.2792, 0.4163, 0.9592], ["La", 0.2268, 0.2373, 0.9201], ["O", 0.9031, 0.7283, 0.5161], ["O", 0.434, 0.955, 0.6725], ["O", 0.2317, 0.3564, 0.7883], ["O", 0.4378, 0.5521, 0.6991], ["La", 0.0765, 0.988, 0.8216], ["O", 0.9277, 0.0729, 0.8699], ["O", 0.1706, 0.5709, 0.8324], ["O", 0.9075, 0.0175, 0.6114], ["La", 0.2602, 0.3383, 0.536], ["Al", 0.7512, 0.2473, 0.5926], ["La", 0.5767, 0.4794, 0.8366], ["O", 0.6256, 0.1106, 0.9857], ["Al", 0.4605, 0.7367, 0.9064], ["La", 0.4994, 0.7804, 0.6959], ["O", 0.3973, 0.88, 0.4482], ["La", 0.8074, 0.3523, 0.7754], ["O", 0.5804, 0.0235, 0.4698], ["O", 0.6678, 0.8153, 0.7424], ["La", 0.2345, 0.0105, 0.6904], ["La", 0.0777, 0.2609, 0.7407], ["La", 0.1013, 0.6575, 0.5111], ["O", 0.3529, 0.6268, 0.9141], ["O", 0.5777, 0.6627, 0.8789], ["Al", 0.5685, 0.2315, 0.9145], ["O", 0.8839, 0.3651, 0.4396], ["O", 0.3927, 0.7512, 0.5507], ["O", 0.5338, 0.3788, 0.8964], ["O", 0.4597, 0.3183, 0.6471], ["O", 0.0076, 0.5334, 0.6457], ["O", 0.4436, 0.105, 0.7396], ["Al", 0.0335, 0.7842, 0.7348], ["O", 0.1118, 0.5963, 0.9759], ["La", 0.2708, 0.4658, 0.6582]]}, "structure_after_r2scan": {"lattice_angstrom": [[11.106, 0.0, 0.0], [0.0, 11.106, 0.0], [0.0, 0.0, 32.623]], "sites_fractional": [["Si", 0.9949, 0.9631, 0.426], ["Ge", 0.269, 0.2774, 0.4235], ["Si", 0.9823, 0.4655, 0.4275], ["Ge", 0.2725, 0.7748, 0.4376], ["Si", 0.5028, 0.9783, 0.4334], ["Ge", 0.7506, 0.2712, 0.4214], ["Si", 0.4803, 0.4856, 0.4249], ["Ge", 0.7627, 0.7757, 0.4226], ["Si", 0.1198, 0.3754, 0.3805], ["Ge", 0.3887, 0.1211, 0.3886], ["Si", 0.1371, 0.8683, 0.3827], ["Ge", 0.3756, 0.6392, 0.3858], ["Si", 0.616, 0.3841, 0.3791], ["Ge", 0.8822, 0.12, 0.3858], ["Si", 0.6213, 0.8824, 0.3809], ["Ge", 0.8824, 0.6212, 0.3866], ["Si", 0.0013, 0.246, 0.3407], ["Ge", 0.2522, 0.0048, 0.3425], ["Si", 0.0069, 0.7475, 0.3423], ["Ge", 0.2499, 0.5075, 0.342], ["Si", 0.502, 0.2462, 0.3412], ["Ge", 0.7493, 0.0049, 0.3406], ["Si", 0.5038, 0.7502, 0.3409], ["Ge", 0.7506, 0.5055, 0.3407], ["Si", 0.1223, 0.125, 0.2979], ["Ge", 0.3778, 0.375, 0.2979], ["Si", 0.1223, 0.625, 0.2979], ["Ge", 0.3778, 0.875, 0.2979], ["Si", 0.6223, 0.125, 0.2979], ["Ge", 0.8778, 0.375, 0.2979], ["Si", 0.6223, 0.625, 0.2979], ["Ge", 0.8778, 0.875, 0.2979], ["Si", 0.0027, 0.0, 0.2553], ["Ge", 0.2472, 0.25, 0.2553], ["Si", 0.0027, 0.5, 0.2553], ["Ge", 0.2472, 0.75, 0.2553], ["Si", 0.5027, 0.0, 0.2553], ["Ge", 0.7472, 0.25, 0.2553], ["Si", 0.5027, 0.5, 0.2553], ["Ge", 0.7472, 0.75, 0.2553], ["Si", 0.1223, 0.375, 0.2128], ["Ge", 0.3778, 0.125, 0.2128], ["Si", 0.1223, 0.875, 0.2128], ["Ge", 0.3778, 0.625, 0.2128], ["Si", 0.6223, 0.375, 0.2128], ["Ge", 0.8778, 0.125, 0.2128], ["Si", 0.6223, 0.875, 0.2128], ["Ge", 0.8778, 0.625, 0.2128], ["Si", 0.0027, 0.25, 0.1702], ["Ge", 0.2472, 0.0, 0.1702], ["Si", 0.0027, 0.75, 0.1702], ["Ge", 0.2472, 0.5, 0.1702], ["Si", 0.5027, 0.25, 0.1702], ["Ge", 0.7472, 0.0, 0.1702], ["Si", 0.5027, 0.75, 0.1702], ["Ge", 0.7472, 0.5, 0.1702], ["Si", 0.1223, 0.125, 0.1277], ["Ge", 0.3778, 0.375, 0.1277], ["Si", 0.1223, 0.625, 0.1277], ["Ge", 0.3778, 0.875, 0.1277], ["Si", 0.6223, 0.125, 0.1277], ["Ge", 0.8778, 0.375, 0.1277], ["Si", 0.6223, 0.625, 0.1277], ["Ge", 0.8778, 0.875, 0.1277], ["Si", 0.0021, 0.0008, 0.0835], ["Ge", 0.2437, 0.2522, 0.0853], ["Si", 0.9952, 0.5046, 0.0863], ["Ge", 0.2473, 0.7492, 0.0853], ["Si", 0.5039, 0.9992, 0.0867], ["Ge", 0.7523, 0.2458, 0.0842], ["Si", 0.5018, 0.5017, 0.0835], ["Ge", 0.7501, 0.744, 0.0844], ["Si", 0.1066, 0.3734, 0.0448], ["Ge", 0.3757, 0.1229, 0.0464], ["Si", 0.1187, 0.8682, 0.0427], ["Ge", 0.3777, 0.6323, 0.0396], ["Si", 0.6247, 0.3723, 0.0425], ["Ge", 0.8843, 0.126, 0.0373], ["Si", 0.6242, 0.8738, 0.0441], ["Ge", 0.8952, 0.6404, 0.0399], ["Si", 0.9768, 0.2825, 0.9946], ["Ge", 0.2579, 0.9889, 0.0036], ["Si", 0.0614, 0.7523, 0.9844], ["Ge", 0.2181, 0.5095, 0.0044], ["Si", 0.5266, 0.2122, 0.0068], ["Ge", 0.74, 0.0011, 0.9984], ["Si", 0.4788, 0.7941, 0.9995], ["Ge", 0.7701, 0.4929, 0.0027], ["O", 0.468, 0.2561, 0.9634], ["O", 0.8421, 0.7638, 0.5972], ["O", 0.0301, 0.245, 0.9501], ["O", 0.5357, 0.7457, 0.9562], ["La", 0.2728, 0.9709, 0.5582], ["Al", 0.3727, 0.001, 0.7718], ["Al", 0.9958, 0.5498, 0.7027], ["La", 0.9019, 0.9421, 0.5438], ["O", 0.1192, 0.8443, 0.6961], ["O", 0.6454, 0.4041, 0.6043], ["O", 0.6722, 0.2479, 0.4673], ["La", 0.1568, 0.6814, 0.8989], ["La", 0.6324, 0.4271, 0.5189], ["O", 0.9448, 0.5508, 0.5632], ["O", 0.0404, 0.8493, 0.8704], ["O", 0.0534, 0.4965, 0.4688], ["La", 0.0555, 0.1831, 0.6146], ["Al", 0.6007, 0.0218, 0.5906], ["O", 0.8457, 0.0836, 0.4938], ["O", 0.5992, 0.3577, 0.7266], ["O", 0.1501, 0.8284, 0.9531], ["O", 0.725, 0.5743, 0.8002], ["O", 0.7467, 0.0974, 0.6964], ["O", 0.8859, 0.3287, 0.6075], ["O", 0.4201, 0.0124, 0.8232], ["La", 0.0622, 0.7926, 0.628], ["O", 0.3802, 0.8571, 0.8865], ["O", 0.8744, 0.3815, 0.9806], ["O", 0.6234, 0.8929, 0.623], ["O", 0.3918, 0.85, 0.7553], ["Al", 0.7699, 0.1652, 0.8647], ["O", 0.374, 0.3924, 0.4381], ["O", 0.4482, 0.3518, 0.5514], ["O", 0.9226, 0.4209, 0.7208], ["O", 0.9238, 0.5964, 0.889], ["O", 0.8965, 0.8887, 0.7524], ["O", 0.2391, 0.568, 0.5402], ["O", 0.0658, 0.0124, 0.4653], ["O", 0.7752, 0.3207, 0.8464], ["La", 0.0054, 0.205, 0.4866], ["O", 0.4528, 0.0331, 0.574], ["O", 0.0053, 0.1137, 0.6844], ["Al", 0.1276, 0.4402, 0.8272], ["O", 0.6803, 0.6209, 0.5455], ["O", 0.1496, 0.5519, 0.718], ["O", 0.2125, 0.2509, 0.4729], ["O", 0.4534, 0.1296, 0.8871], ["La", 0.5482, 0.1676, 0.6792], ["O", 0.6959, 0.1973, 0.9104], ["O", 0.1095, 0.1644, 0.546], ["O", 0.1767, 0.9975, 0.6207], ["O", 0.7025, 0.7058, 0.6762], ["O", 0.6668, 0.0953, 0.8295], ["La", 0.5744, 0.8017, 0.5215], ["O", 0.1234, 0.3753, 0.8772], ["O", 0.7039, 0.5429, 0.956], ["O", 0.4889, 0.2846, 0.8171], ["Al", 0.8699, 0.0422, 0.6667], ["O", 0.7192, 0.2422, 0.5424], ["O", 0.2059, 0.0654, 0.8733], ["O", 0.6538, 0.1531, 0.6167], ["O", 0.1011, 0.7924, 0.7832], ["O", 0.2211, 0.0519, 0.7676], ["La", 0.4814, 0.4979, 0.955], ["O", 0.2425, 0.2534, 0.7026], ["La", 0.9176, 0.3907, 0.8951], ["O", 0.6703, 0.7583, 0.4642], ["La", 0.6001, 0.7572, 0.81], ["Al", 0.6932, 0.1184, 0.5043], ["Al", 0.7482, 0.809, 0.6364], ["O", 0.1312, 0.3893, 0.6014], ["Al", 0.9841, 0.4596, 0.6052], ["O", 0.2346, 0.6838, 0.6197], ["O", 0.9363, 0.7682, 0.9601], ["O", 0.4227, 0.5479, 0.6019], ["Al", 0.3264, 0.651, 0.5764], ["La", 0.0053, 0.9825, 0.9255], ["O", 0.9731, 0.4511, 0.8127], ["La", 0.3887, 0.3107, 0.7555], ["La", 0.9315, 0.677, 0.8219], ["O", 0.8493, 0.8804, 0.6722], ["O", 0.3813, 0.8942, 0.9865], ["O", 0.9283, 0.1562, 0.7791], ["La", 0.7658, 0.7343, 0.918], ["O", 0.0943, 0.8383, 0.5565], ["O", 0.8892, 0.869, 0.4375], ["O", 0.785, 0.9504, 0.9501], ["La", 0.5997, 0.5019, 0.6787], ["Al", 0.8291, 0.6578, 0.5565], ["O", 0.2012, 0.0721, 0.9622], ["O", 0.5463, 0.5289, 0.4654], ["La", 0.7605, 0.0435, 0.7642], ["Al", 0.3513, 0.0039, 0.8732], ["La", 0.2727, 0.6602, 0.7696], ["O", 0.9265, 0.6838, 0.7232], ["O", 0.6819, 0.9911, 0.5442], ["Al", 0.4866, 0.4031, 0.6005], ["O", 0.4524, 0.5983, 0.8002], ["Al", 0.7987, 0.7891, 0.7163], ["Al", 0.5154, 0.1384, 0.8334], ["O", 0.7727, 0.7911, 0.8471], ["O", 0.277, 0.4195, 0.9645], ["La", 0.235, 0.2472, 0.9219], ["O", 0.8867, 0.7486, 0.517], ["O", 0.4253, 0.9989, 0.6752], ["O", 0.2094, 0.3652, 0.7887], ["O", 0.4274, 0.6047, 0.6976], ["La", 0.0651, 0.0068, 0.8195], ["O", 0.9145, 0.0998, 0.8705], ["O", 0.1675, 0.5945, 0.8316], ["O", 0.8961, 0.0415, 0.6123], ["La", 0.2497, 0.365, 0.5356], ["Al", 0.7379, 0.2741, 0.5949], ["La", 0.5615, 0.4722, 0.8418], ["O", 0.6231, 0.1132, 0.9918], ["Al", 0.4545, 0.7373, 0.9076], ["La", 0.4989, 0.8169, 0.6922], ["O", 0.3995, 0.8837, 0.4499], ["La", 0.7983, 0.3898, 0.7783], ["O", 0.5794, 0.0261, 0.472], ["O", 0.6664, 0.8363, 0.7434], ["La", 0.223, 0.0312, 0.6906], ["La", 0.0657, 0.2701, 0.74], ["La", 0.0804, 0.6737, 0.5104], ["O", 0.353, 0.6219, 0.9179], ["O", 0.5726, 0.6687, 0.8798], ["Al", 0.5475, 0.229, 0.9166], ["O", 0.8762, 0.3678, 0.4413], ["O", 0.3837, 0.7767, 0.5508], ["O", 0.5063, 0.3767, 0.9006], ["O", 0.4466, 0.3562, 0.6504], ["O", 0.0027, 0.5555, 0.6486], ["O", 0.4723, 0.1116, 0.7509], ["Al", 0.0273, 0.8106, 0.737], ["O", 0.1146, 0.6119, 0.9783], ["La", 0.263, 0.5032, 0.658]]}, "definitions": "The barrier for holes is the channel's valence edge less the insulator's, and that for electrons is the insulator's conduction edge less the channel's. By our own rule, the glass's valence edge passes over one filled level for every 20 anions, which in oxides usually puts it 0.2 to 0.7 eV under the highest, and with nitrogen can put it further. Its conduction edge passes over up to as many empty levels that are spread over fewer than ten atoms.", "run_times": ["r²SCAN and HSE06 on the channel's crystal in our DFT code (8 atoms): 40 s on 16 vCPUs (AMD EPYC).", "melt, quench and vibrations of the glass with PET-MAD, 6 runs (100 atoms): 806 to 864 s each on 4 vCPUs (Intel Xeon).", "r²SCAN relaxation of the glass in our DFT code, 6 runs (100 atoms): 93 to 363 s each on 16 vCPUs (AMD EPYC, Intel Xeon).", "levels of the glass in our DFT code, once with HSE06 and twice with dielectric-dependent PBE0, 6 runs (100 atoms): 216 to 385 s each on 16 vCPUs (AMD EPYC).", "melt and quench of the insulator on the channel with PET-MAD, 10 runs (224 atoms): 585 to 1,406 s each on 16 vCPUs (AMD EPYC, Intel Xeon).", "r²SCAN relaxation of the stack in our DFT code, 10 runs (224 atoms): 235 to 624 s each on 16 vCPUs (AMD EPYC, Intel Xeon)."]}